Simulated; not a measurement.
{"formula": "BaAsF5", "space_group": "Pbcm", "property": "electric field gradients and quadrupole couplings", "method": {"name": "r²SCAN", "program": "dft", "known_error": "In our tests on 74 crystals, 83 quadrupole couplings of various elements lay typically 10% from the measured ones, and within 25% four times in five, though small ones can be far off."}, "notes": ["The gradients are for atoms at rest. Vzz is the tensor's principal value of largest size. A coupling is the size of eQVzz/h, for the isotope's tabulated quadrupole moment Q (Stone, IAEA, INDC(NDS)-0833, 2021). A site's number counts its element's sites in the structure's order.", "The remaining notes are on the crystal's structure and ground state.", "The gap of a halide in r²SCAN is typically 25 to 35% too narrow, by our tests."], "values": {"sites": {"Ba": {"Vzz_1e21_V_per_m2": -2.93, "asymmetry": 0.3, "isotope": "137Ba", "quadrupole_coupling_size_MHz": 16.7, "highest_NQR_line_MHz": 8.48}, "As": {"Vzz_1e21_V_per_m2": -18.9, "asymmetry": 0.1, "Vzz_axis": "towards a neighbouring F", "isotope": "75As", "quadrupole_coupling_size_MHz": 142, "highest_NQR_line_MHz": 71.0}, "F1": {"Vzz_1e21_V_per_m2": 16.6, "asymmetry": 0.19}, "F2": {"Vzz_1e21_V_per_m2": 9.9, "asymmetry": 0.16}, "F3": {"Vzz_1e21_V_per_m2": 10.1, "asymmetry": 0.15}}}, "structure": {"cell": {"a": 4.672, "b": 9.219, "c": 11.017}, "sites": [["Ba", "4c", -0.016, 0.25, 0], ["As", "4d", 0.3785, 0.5636, 0.25], ["F", "4d", 0.1123, 0.7053, 0.25], ["F", "8e", 0.1223, 0.011, 0.6214], ["F", "8e", 0.4678, 0.1877, 0.12]], "relaxed_in": "r²SCAN", "starting_structure": "a guess, made by putting other elements into another crystal's structure, and relaxing or resizing it with learned potentials"}, "ground_state": {"method": "r²SCAN", "program": "dft", "energy_above_hull_meV_per_atom": 0, "magnetic_order": "none"}, "notes_on_the_results": {"notes": ["Among the atoms of As, Vzz lies along 2 different directions.", "By Löwdin's projections, As's p orbital along the axis of Vzz holds 0.71 electrons, and the two across it 0.50 each on average. These counts move charge from anions to cations, so they compare only between sites with like neighbours, and to about 0.03 electron. In our tests such counts followed large changes of a gradient, but not always those of about 10%."]}, "run_times": {"this_property": ["r²SCAN single point with electric field gradients (28 atoms, 84 k-points): 11 s on 16 vCPUs (AMD EPYC).", "r²SCAN single point (28 atoms, 84 k-points): 22 s on 16 vCPUs (AMD EPYC).", "Together these used 8.8 vCPU-minutes."]}}